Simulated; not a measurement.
{"formula": "K2ThSeS2", "space_group": "C2/m", "property": "doping limits", "method": {"name": "r²SCAN+rVV10 supercells of the charged native defects, at one k-point, corrected for their size, and set against HSE06's band edges", "program": "VASP 6.6.1, with our DFT code for the band edges and the permittivity, and pydefect 0.10.1 for the correction", "known_error": "Where two crystals' limits differed by 0.75 eV or more, the one with the lower value had reached the higher measured carrier density in 26 of 26 p-type pairs, mostly against three oxides, and 36 of 47 n-type ones, and in wide gaps the limits can be too hopeful by 0.7 eV or more."}, "notes": ["The limits are from vacancies of K, Th, Se and S; interstitial K, Th, Se and S; the antisites S on K, S on Th, Se on K, Se on Th, K on S, K on Se, Th on S, Th on Se, Th on K and K on Th. Net charges are in brackets, with any spin. With its electrons paired, each is taken at its usual charges, or, if it has none, at growing charges of both signs, up to one that is too great for it, and beyond 4 only as far as its ions' full charges lead. Unpaired electrons are tried where one of those states has a level for them. A listed state needn't be the defect's stable one anywhere in the gap, and at a high charge may include carriers that the host traps beside it. The supercell has 48 atoms, and its images lie 11.7 Å apart. There, at one mean-value k-point, away from Γ, VASP relaxed 172 defect structures with PBEsol, and then, with r²SCAN+rVV10, each defect's best at each charge that it held. A relaxation stops, often at its first step in the second functional, once it is predicted to gain under 4 meV more in the first or 8 meV in the second, and that gain is counted. One that runs out of steps may have up to 50 meV left. The size correction (after Kumagai and Oba) uses a static permittivity of 7.9 to 12.6 by axis.", "A limit is the Fermi level at which the first of these native defects costs nothing, and says nothing of whether a dopant dissolves or is shallow.", "The remaining notes are on the crystal's structure and ground state.", "The gap in r²SCAN+rVV10 is typically 20 to 30% too narrow, by our tests."], "values": {"host_band_gap_eV": 3.66, "p_type_limit_above_valence_band_eV": 0.86, "n_type_limit_below_conduction_band_eV": -0.01, "growth_for_these_limits": "the best for each doping"}, "structure": {"cell": {"a": 7.461, "b": 12.997, "c": 7.827, "beta": 109.2}, "sites": [["K", "2a", 0, 0, 0], ["K", "2d", 0, 0.5, 0.5], ["K", "4g", 0, 0.3378, 0], ["Th", "4h", 0, 0.1721, 0.5], ["Se", "4i", 0.2124, 0, 0.7196], ["S", "8j", 0.2424, 0.1845, 0.291]], "relaxed_in": "r²SCAN+rVV10", "starting_structure": "a calculated one, made by putting other elements into a structure from the Materials Project or the Crystallography Open Database and relaxing it with the learned potential PET-OMat"}, "ground_state": {"method": "r²SCAN+rVV10", "program": "our DFT code", "energy_above_hull_meV_per_atom": 6, "magnetic_order": "none"}, "notes_on_the_results": {"notes": ["Aligned by the mean electrostatic potential, HSE06's valence-band top lies 0.32 eV below r²SCAN+rVV10's, and its conduction-band bottom 0.20 eV above r²SCAN+rVV10's, whose gap is 3.15 eV with the supercell's settings. These values leave out spin–orbit coupling, which narrows the ground state's gap by 0.06 eV. HSE06 can make a gap this wide too narrow, and both limits too hopeful. In our tests the limits were up to 0.7 eV too hopeful in main-group oxides and nitrides, and the gaps fell shortest in salts, while those of titanates and a tantalate were about right. The chemical potentials are bounded by the crystal's competing phases, calculated in our DFT code with r²SCAN+rVV10 at 0 K. Any lower form of its own formula is ignored. These energies put the crystal 6 meV per atom above its competing phases of other formulas, which is within the functional's error, so it is taken as level with them, which narrows the chemical potentials' range or fixes them.", "p-type limit: 0.86 eV, counted from the valence-band top into the gap. With the Fermi level there, Th on K (3+) costs nothing. This is with chemical potentials, counted from the elements at 0 K, of −1.88 eV for K, −6.33 eV for Th, −0.34 eV for Se and −0.61 eV for S, in equilibrium with solid K₂ThS₃ from Alexandria, solid K₂ThSe₃ from Alexandria, solid K₂Se₃ from the Materials Project and solid K₂Se₂ from the Materials Project. The limit depends on how stable solid K₂ThSe₃ really is, for which only a predicted structure was used.", "In that growth, with the Fermi level at the valence-band top, the formation energies, in the order in which the donors would pin it, are −2.59 eV for Th on K (3+), −0.21 eV for interstitial K (+), −0.35 eV for the S vacancy (2+), −0.29 eV for the Se vacancy (2+), −0.15 eV for Th on K (2+, spin 1/2), −0.22 eV for Se on K (3+), −0.17 eV for K on S (3+), −0.07 eV for K on Se (3+), 0.12 eV for interstitial Th (4+), 0.98 eV for Se on Th (4+), 0.75 eV for S on K (3+), 0.61 eV for Se on K (2+, spin 1/2), 0.95 eV for Se on Th (3+, spin 1/2), 1.48 eV for S on Th (4+), 2.13 eV for S on Th (5+, spin 1/2), 0.89 eV for Se on Th (2+), 1.67 eV for S on Th (3+, spin 1/2), 1.30 eV for S on K (2+, spin 1/2), 1.36 eV for K on S (2+, spin 1/2), 2.12 eV for interstitial Th (3+, spin 1/2), 1.55 eV for K on Se (2+, spin 1/2), 1.66 eV for S on Th (2+), 1.05 eV for Se on K (+), 1.54 eV for S on K (+), 1.60 eV for the Se vacancy (+, spin 1/2), 1.61 eV for the S vacancy (+, spin 1/2), 6.48 eV for Th on Se (3+, spin 1/2), 2.25 eV for Se on Th (+, spin 1/2), 2.70 eV for S on Th (+, spin 1/2), 4.10 eV for K on S (+), 8.58 eV for Th on Se (2+, spin 1), 4.47 eV for K on Se (+), 10.17 eV for Th on S (2+), 11.34 eV for Th on Se (+, spin 3/2) and 12.33 eV for Th on S (+, spin 3/2). Where a defect costs more at a greater charge, by these energies it never takes that charge with the Fermi level in the gap. For a lower form of S on Th (4+), a lower form of Th on S (2+), Th on S (4+), Th on S (6+), Th on S (3+), a lower form of Th on Se (2+, spin 1), Th on Se (4+) and Th on Se (6+) there is only a rough estimate from PBEsol, by which each would pin the Fermi level later. Th on K (3+) has 4 S at 2.84 Å and 2 Se at 2.93 Å, where K had 2 Se at 3.16 Å and 4 S at 3.17 Å.", "n-type limit: −0.01 eV, counted from the conduction-band bottom into the gap, and so inside the band. Only with the Fermi level there would K on Th (3−) cost nothing. In a gap this wide, the error in that edge leaves it open whether n-type doping is hindered. This is with chemical potentials, counted from the elements at 0 K, of −0.26 eV for K, −0.53 eV for Th, −3.35 eV for Se and −3.62 eV for S, in equilibrium with solid K₂ThS₃ from Alexandria, solid K₂ThSe₃ from Alexandria, solid K₂Se from the Materials Project and solid ThS from the Materials Project. The limit depends on how stable solid K₂ThS₃ really is, for which only a predicted structure was used.", "In that growth, with the Fermi level at the conduction-band bottom, the formation energies, in the order in which the acceptors would pin it, are 0.03 eV for K on Th (3−), 2.33 eV for the Th vacancy (4−), 0.65 eV for the K vacancy (−), 3.29 eV for Se on K (3−), 3.30 eV for S on K (3−), 7.23 eV for S on Th (6−), 7.23 eV for Se on Th (6−), 2.44 eV for K on Th (2−, spin 1/2), 6.54 eV for Se on Th (5−, spin 1/2), 6.75 eV for S on Th (5−, spin 1/2), 4.09 eV for the Th vacancy (3−, spin 1/2), 2.77 eV for interstitial S (2−), 5.69 eV for Se on Th (4−), 5.81 eV for S on Th (4−), 3.04 eV for interstitial Se (2−), 3.80 eV for Se on K (2−, spin 1/2), 3.96 eV for S on K (2−, spin 1/2), 6.11 eV for Th on S (3−, spin 1/2), 6.21 eV for Th on Se (3−, spin 1/2), 6.95 eV for Se on Th (3−, spin 1/2), 7.22 eV for S on Th (3−, spin 1/2), 5.59 eV for Th on S (2−), 5.97 eV for Th on Se (2−), 3.77 eV for interstitial Se (−, spin 1/2), 3.82 eV for interstitial S (−, spin 1/2), 8.16 eV for Se on Th (2−), 4.25 eV for Se on K (−), 4.32 eV for S on K (−), 8.67 eV for S on Th (2−), 5.21 eV for Th on S (−, spin 3/2), 5.76 eV for Th on Se (−, spin 3/2), 9.79 eV for Se on Th (−, spin 1/2) and 10.48 eV for S on Th (−, spin 1/2). Where a defect costs more at a greater charge, by these energies it never takes that charge with the Fermi level in the gap. K on Th (3−) has 4 S at 3.13 to 3.18 Å and 2 Se at 3.21 Å, where Th had 4 S at 2.79 to 2.81 Å and 2 Se at 2.95 Å.", "The S vacancy (2−), the S vacancy (−), the Se vacancy (2−), the Se vacancy (−), K on S (−), K on Se (−), Th on S (4−) and Th on Se (4−) are left out, since each doesn't hold that charge here, and gives electrons to the conduction band or to distant atoms. Whether a defect holds a charge was tested only in PBEsol or r²SCAN, so a state that is left out might be held with the Fermi level between r²SCAN's band edge and HSE06's. The n-type limit lies beyond r²SCAN's own band edge, so such a state could pin the Fermi level sooner. One of the runs for each of Th on S (6+) and Th on Se (6+) gave no usable energy, so a cheaper form may have been missed. A hole or an electron in a wide orbital that is made of a band's own states is taken to move with that band's edge from r²SCAN to HSE06. The formation energies above include that change, which is 0.20 eV for Th on S (3−, spin 1/2)."]}, "run_times": {"this_property": ["Our DFT code, r²SCAN single point, 2 runs (12 atoms): 9 s (3×3×3 k-mesh) and 28 s (108 k-points) on 4 vCPUs (Intel Xeon).", "Our DFT code, r²SCAN single point with band energies (12 atoms, 3×3×3 k-mesh, bands at 69 k-points): 14 s on 16 vCPUs (Intel Xeon).", "Our DFT code, r²SCAN single point with band energies, 2 runs (12 atoms): 16 s (3×3×3 k-mesh, bands at 10 k-points) and 23 s (4×4×4 k-mesh, bands at 4 k-points) on 4 vCPUs (Intel Xeon).", "Our DFT code, HSE06 single point with band energies (12 atoms, 20 k-points, bands at 1 k-point): 59 s on 16 vCPUs (Intel Xeon).", "Our DFT code, r²SCAN DFPT Γ-point phonons, permittivity and Born charges with their ground state (12 atoms, 3×3×3 k-mesh, further k-points of its own for the field's response): 19 s on 16 vCPUs (AMD EPYC).", "pydefect, finite-size charge corrections, 245 runs: 1 to 5 s each on 4 vCPUs, summing to 10 min.", "Its runs, timed or not, include those on the perfect crystal, and any on an element, but not those behind its hull of competing phases."]}}